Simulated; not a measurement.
{"formula": "Na2AgPdCl6", "space_group": "P1", "property": "orbital make-up of the electronic states", "method": {"name": "r²SCAN, with Löwdin's projections of the states", "program": "our DFT code", "known_error": "In our tests on 61 crystals, our DFT code and VASP agreed within 0.05 eV on a centre and 1 point on a share nine times in ten, but another choice of orbitals often changes a share by 10 to 60% of itself, and typically moves a centre by 0.1 eV, or by 0.3 for an early metal's d and 0.7 for a metal's p."}, "notes": ["Our DFT code projects the states on free atoms' orbitals, made orthogonal by Löwdin's method, and our own script averages over energy, so counts and shares are approximate.", "A shell's centre is the mean energy of the middle 80% of its filled states, over all its element's atoms, and its marks are the means around their 10% and 90% points. Its count includes its share of the bonds, so a formally empty shell has one too.", "Energies are from the valence-band top, and states are counted down to −12 eV, or −17 for Cl 3p. A shell may have gaps between its marks, so its centre is a mean and needn't be a level. Weight in a distant band can pull a mark far out, and the centre too.", "The shares of the highest filled and the lowest empty state are means over any states that are degenerate with them. Those within 0.3 eV can differ, since a flatter band nearby can outweigh that state.", "The rest of the states lies in shells that aren't named, such as most elements' outer s, or in no orbital, as between the atoms. Most metals' empty p shells aren't projected on, so their neighbours' counts and shares take in part of that weight.", "The remaining notes are on the crystal's structure and ground state.", "r²SCAN can choose the wrong magnetic order, or give one to a crystal that really has none."], "caution": "The crystal's structure or ground state is in some doubt; see the notes after the results.", "values": {"filled_shells": {"Ag 4d": {"electrons_per_atom": 9.8, "centre_eV": -2.81, "lower_mark_eV": -4.4, "upper_mark_eV": -1.2}, "Pd 4d": {"electrons_per_atom": 8.5, "centre_eV": -3.23, "lower_mark_eV": -5.3, "upper_mark_eV": -1.2}, "Cl 3p": {"electrons_per_atom": 5.5, "centre_eV": -2.9, "lower_mark_eV": -4.9, "upper_mark_eV": -1.4}}, "shares_within_0.3_eV_of_the_valence_band_top_percent": {"Cl 3p": 53, "Pd 4d": 28, "Ag 4d": 13, "the rest": 6}, "shares_within_0.3_eV_of_the_conduction_band_bottom_percent": {"Cl 3p": 46, "Pd 4d": 44, "Ag 4d": 2, "the rest": 8}, "shares_of_the_highest_filled_state_percent": {"Cl 3p": 56, "Pd 4d": 21, "Ag 4d": 19, "the rest": 5}, "shares_of_the_lowest_empty_state_percent": {"Cl 3p": 43, "Pd 4d": 43, "Ag 4d": 2, "the rest": 12}}, "structure": {"cell": {"a": 6.661, "b": 6.731, "c": 6.975, "alpha": 63.19, "beta": 62.17, "gamma": 61.59}, "sites": [["Na", "1a", 0, 0, 0], ["Na", "1a", 0.4832, 0.4883, 0.5214], ["Ag", "1a", 0.1969, 0.1928, 0.4019], ["Pd", "1a", 0.69, 0.6888, 0.9157], ["Cl", "1a", 0.0315, 0.8111, 0.6888], ["Cl", "1a", 0.3438, 0.5749, 0.149], ["Cl", "1a", 0.4345, 0.0532, 0.666], ["Cl", "1a", 0.5751, 0.9093, 0.1578], ["Cl", "1a", 0.8122, 0.4512, 0.6874], ["Cl", "1a", 0.9209, 0.3253, 0.1817]], "relaxed_in": "r²SCAN", "starting_structure": "a calculated one from the Alexandria database"}, "ground_state": {"method": "r²SCAN", "program": "our DFT code", "energy_above_hull_meV_per_atom": 18, "magnetic_order": "antiferromagnetic"}, "notes_on_the_results": {"notes": ["The remaining notes are on the crystal's structure and ground state.", "Against the structure on which the magnetic orders were first compared, the lowest one's relaxation shifts atoms by up to 0.04 Å.", "Without a U, the gap in r²SCAN of a compound with moments on an open d shell can be several times too narrow."]}, "run_times": {"this_property": ["Our DFT code, r²SCAN single point with density of states (20 atoms, 60 k-points, 432-point k-mesh for the density of states, spin-polarised): 5.0 min on 16 vCPUs (Intel Xeon)."]}}